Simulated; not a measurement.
{"formula": "In6SbO12", "space_group": "R-3", "property": "Mössbauer parameters", "of": {"nucleus": "121Sb"}, "method": {"name": "r²SCAN", "program": "dft", "known_error": "In our tests its isomer shifts missed 16 measured ones by 0.5 mm/s on average, and its quadrupole couplings missed 83 measured ones of various elements, three of them Sb's, by 10% in the median."}, "notes": ["The parameters are for atoms at rest. Velocities are for the γ ray of 37.13 keV. The coupling is eQVzz, for the ground level's tabulated quadrupole moment Q of −543 mb (Stone, IAEA, INDC(NDS)-0833, 2021).", "The hyperfine field rests on the calculated magnetic order, leaves out its orbital and dipolar parts, and isn't given as a value. At Sb in Pd₂MnSb it was 15% too large (Phys. Rev. C 13, OSTI 7362589).", "The isomer shift is against InSb, from the density at the nucleus by a straight line that is fitted to the measured shifts of 16 sites. In our tests that line put InSb itself at +0.47 mm/s, and not at zero. How well it ranks similar crystals hasn't been tested.", "Spin–orbit coupling is left out, which can move the gradients at and beside In and Sb. In our tests it moved some heavy elements' by next to nothing, and Bi's in Bi₂Se₃ by over half.", "The gradients are those of the magnetic state, whose order, uneven filling of the orbitals or slight distortion can give a site a gradient or an asymmetry that the structure's symmetry forbids.", "The remaining notes are on the crystal's structure and ground state.", "r²SCAN can give a metal moments that are too large, or that the real one lacks, and can choose the wrong order."], "caution": "The crystal's structure or ground state is in some doubt; see the notes after the results.", "values": {"sites": {"Sb": {"isomer_shift_mm_per_s": 8.07, "quadrupole_coupling_mm_per_s": -1.91, "Vzz_1e21_V_per_m2": 4.35, "asymmetry": 0, "Vzz_axis": "along c", "contact_hyperfine_field_T": null}}}, "structure": {"cell": {"a": 9.501, "c": 8.965}, "sites": [["In", "18f", 0.0416, 0.2552, 0.6491], ["Sb", "3a", 0, 0, 0], ["O", "18f", 0.0271, 0.2195, 0.3969], ["O", "18f", 0.0312, 0.1926, 0.885]], "relaxed_in": "r²SCAN", "starting_structure": "a calculated one from the Alexandria database"}, "ground_state": {"method": "r²SCAN", "program": "dft", "energy_above_hull_meV_per_atom": 68, "magnetic_order": "ferromagnetic"}, "notes_on_the_results": {"notes": ["At Sb the calculation gives a contact hyperfine field of −4.6 T, counted as positive along the crystal's net spin moment.", "By Löwdin's projections, Sb's valence shell holds 0.98 s and 1.76 p electrons, of which the p orbital along the axis of Vzz holds 0.59 electrons, and the two across it 0.59 each on average. These counts move charge from anions to cations, so they compare only between sites with like neighbours, and to about 0.03 electron. In our tests an imbalance of under 0.2 electron followed the gradient poorly. In a few test crystals an s electron was worth about −19 mm/s of shift, and a p electron +1.", "The remaining notes are on the crystal's structure and ground state.", "The ground state's Fermi level lies about 0.1 eV below a gap of about 1.9 eV, with 1 hole between them for every 19 atoms. The crystal's carriers and moments are those of holes in its anions' p bands. A functional without exact exchange spreads such holes too far, and so can a hybrid on the same symmetric structure. A real crystal would probably trap them, on single anions or in bonds between two, and not be a magnetic metal."]}, "run_times": {"this_property": ["r²SCAN single point with electric field gradients, 2 runs (19 atoms, spin-polarised): 36 s (432 k-points) and 62 s (10×10×10 k-mesh) on 16 vCPUs (AMD EPYC).", "r²SCAN single point (19 atoms, 432 k-points, spin-polarised): 47 s on 16 vCPUs (AMD EPYC).", "Together these used 39 vCPU-minutes."]}}